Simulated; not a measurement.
{"formula": "Ba3Mn2MoO9", "space_group": "P-3m1", "property": "Bader charges", "method": {"name": "r²SCAN+U (U = 1.7 eV on Mn and 2.7 eV on Mo), with Bader's analysis of the density", "program": "our DFT code", "known_error": "In our tests on over 100 crystals, our DFT code's and VASP's mean charges of an element differed by 0.01 e in the median, and by about 0.3 e at most, in perchlorates, where our DFT code's match a calculation with all the electrons."}, "notes": ["A Bader charge is not an oxidation state: in a salt it's usually smaller, and in an alloy it also counts how the atoms share the space.", "Our own script averages the atoms' charges, and gives any maximum of the density on a bond between two like atoms of a non-metal or metalloid to those atoms.", "Electrons between the atoms, as in an electride, count as an atom's unless the density has a maximum there.", "The remaining notes are on the crystal's structure and ground state.", "r²SCAN+U can choose the wrong magnetic order, or give one to a crystal that really has none."], "caution": "The crystal's structure or ground state is in some doubt; see the notes after the results.", "values": {"mean_charges_e": {"Ba": 1.59, "Mn": 1.79, "Mo": 2.85, "O": -1.24}, "mean_basin_volumes_Å3": {"Ba": 20.7, "Mn": 8.0, "Mo": 8.3, "O": 12.3}}, "structure": {"cell": {"a": 5.696, "c": 7.006}, "sites": [["Ba", "1a", 0, 0, 0], ["Ba", "2d", "1/3", "2/3", 0.3255], ["Mn", "2d", "1/3", "2/3", 0.8449], ["Mo", "1b", 0, 0, 0.5], ["O", "3e", 0.5, 0, 0], ["O", "6i", 0.1599, 0.8401, 0.6581]], "relaxed_in": "r²SCAN+U (U = 1.7 eV on Mn and 2.7 eV on Mo)", "starting_structure": "a calculated one from the Alexandria database"}, "ground_state": {"method": "r²SCAN+U", "program": "our DFT code", "energy_above_hull_meV_per_atom": 9, "magnetic_order": "ferromagnetic"}, "notes_on_the_results": {"notes": ["The remaining notes are on the crystal's structure and ground state.", "The Mn ions lie on a symmetry axis and, by a rough count from the net moment, may have their d level partly filled, and only one Jahn–Teller distortion that alternates from ion to ion was tried, on Mn. So r²SCAN+U could have missed a gap that needs such a distortion, or an order of the orbitals or charges.", "The crystal comes out as a metal with its U, which suits insulators: a U favours moments, and an order of charges or orbitals that would open a gap can be missed.", "r²SCAN+U can leave a compound of trivalent Mn without a gap, and in another magnetic order, where the real one is an insulating antiferromagnet."]}, "run_times": {"this_property": ["Our DFT code, r²SCAN+U single point with Bader charges (15 atoms, 486 k-points, spin-polarised): 26 s on 16 vCPUs (AMD EPYC)."]}}